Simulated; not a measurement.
{"formula": "Cr2AlC", "space_group": "P6_3/mmc", "property": "relaxed structure and ground state", "method": {"name": "OFR2", "program": "VASP 6.6.1", "in_general": "The crystal is relaxed with density functional theory in VASP, a plane-wave PAW code, using OFR2, a meta-GGA functional that takes the density's Laplacian in place of the orbitals' kinetic energy, with spin. DFT starts from a learned potential's guess (PET-MAD or PET-OMat) where that lies near the starting structure, and from the starting structure too where the guess goes far. A few collinear magnetic orders are tried wherever a moment survives, and the relaxation keeps the starting symmetry unless such an order lowers it. All this is at 0 K, for perfectly ordered crystals, without zero-point energy, spin–orbit coupling, a Hubbard U or long-range dispersion forces. VASP gives the energies, forces and stresses, and our own optimiser moves the atoms and the cell, with the stress corrected for the finite cutoff. In our tests 14 of 17 magnets with up to four atoms gave a result, for 4 to 38 core-hours each, and most larger ones hadn't after three hours on 16 CPUs. Its stress missed its energy's slope by enough to move the volumes of elemental H, Mn and Fe by 4 to 5%, and its forces on Zr were noisy by up to 0.08 eV/Å. Two elements that it doesn't take here converged in it to energies that seem too low by over 0.1 eV per atom, and a compound could do the same.", "caveats": ["In our tests this functional took one or more elements, which it isn't run on, to energies that seem too low by over 0.1 eV per atom. A compound could do the same."]}, "caution": "Some of these results are doubtful; see the notes after them.", "values": {"volume_Å3_per_atom": 11.08, "density_g_per_cm3": 5.36, "formation_energy_eV_per_atom": -0.225, "band_gap_eV": 0.0, "magnetic_order": "antiferromagnetic", "net_spin_moment_μB_per_formula_unit": 0.0, "largest_atomic_spin_moment_μB": 0.88}, "structure": {"cell": {"a": 2.837, "c": 12.716}, "sites": [["Cr", "4f", "1/3", "2/3", 0.5852], ["Al", "2c", "1/3", "2/3", 0.25], ["C", "2a", 0, 0, 0]], "relaxed_in": "OFR2", "starting_structure": "a calculated one from the Materials Project", "before_relaxation": {"space_group": "P6_3/mmc", "cell": {"a": 2.825, "c": 12.601}, "sites": [["Cr", "4f", "1/3", "2/3", 0.5851], ["Al", "2c", "1/3", "2/3", 0.25], ["C", "2a", 0, 0, 0]]}}, "notes_on_the_results": {"notes": ["Relaxed Cr₂AlC: space group P6_3/mmc, 8 atoms in the primitive cell, 11.08 Å³ per atom, 5.36 g/cm³", "Neighbours: Cr has 3 C at 1.96 Å, 3 Al at 2.66 Å and 9 Cr (3 at 2.72 and 6 at 2.84 Å). Al has 6 Cr at 2.66 Å and 6 Al at 2.84 Å [anticuboctahedron]. C has 6 Cr at 1.96 Å [CCr₆ octahedron].", "Formation energy: −0.225 eV per atom, from antiferromagnetic bcc Cr (space group Im-3m), fcc Al (space group Fm-3m) and graphite (space group P6_3/mmc).", "Magnetism: antiferromagnetic, with no net moment. Spins are opposed in 2/3 of the Cr–Cr pairs at 2.72 Å and in 2/3 at 2.84 Å. The spins form alternating (110) layers, 1.4 Å apart. The moments within atomic spheres, whose radii are about 0.4 of each atom's shortest bond and so grow with it, are Cr ±0.88, C ±0.04 μB.", "This is the lowest state found from 16 collinear starts. On the structure relaxed from parallel spins, rougher runs with fewer k-points give the states these energies in meV per Cr, by the share of Cr–Cr pairs that are opposed: this order (2/3 at 2.70 Å), −44; 1/3 at 2.70 Å (0.6 μB on Cr), −42; no moments, 0. With each relaxed and with the full k-points, this state lies 46 meV per Cr below the state without moments.", "This order shifts atoms by up to 0.02 Å, which is averaged out in the structure above.", "Band gap (OFR2): none, so it is a metal. The density of states at the Fermi level, averaged over about 0.1 eV, is 0.59 per eV per atom."]}, "run_times": {"this_calculation": ["VASP, OFR2 single point, 15 runs: from 52 s (8 atoms, 363 k-points, light settings) to 37 min (8 atoms, 363 k-points, spin-polarised, light settings) on 4 vCPUs, summing to 2.4 h.", "VASP, OFR2 single point, 11 runs (spin-polarised): from 4.0 min (8 atoms, 784 k-points) to 80 min (16 atoms, 224 k-points) on 16 vCPUs, summing to 3.9 h.", "The learned potential PET-OMat, finite-difference Hessian to precondition DFT's relaxation, 10 runs: from 7 s (8 atoms) to 12 s (16 atoms) on 4 vCPUs, summing to 92 s.", "VASP, OFR2 relaxation, 8 runs: from 1.7 min (8 atoms, 363 k-points, 3 steps) to 2.7 h (16 atoms, 108 k-points, spin-polarised, 5 steps) on 16 vCPUs, summing to 7.7 h.", "VASP, OFR2 relaxation (16 atoms, 294 k-points, spin-polarised, 3 steps): 2.1 h on 32 vCPUs (AMD EPYC).", "VASP, OFR2 single point, with its SCF unconverged, 2 runs (8 atoms, 324 k-points, spin-polarised, light settings): 57 to 90 min each on 4 vCPUs (AMD EPYC).", "VASP, check of an input that wasn't run, unfinished: 3 s on 4 vCPUs (AMD EPYC).", "VASP, check of an input that wasn't run, unfinished, 6 runs: 1 to 2 s each on 16 vCPUs, summing to 10 s.", "VASP, OFR2 relaxation, with its SCF unconverged, 6 runs (spin-polarised): from 51 min (8 atoms, 300 k-points) to 3.7 h (16 atoms, 108 k-points) on 16 vCPUs, summing to 11 h.", "VASP, OFR2 relaxation, unfinished (16 atoms, 100 k-points, spin-polarised): 6.0 h on 16 vCPUs (AMD EPYC).", "VASP, OFR2 single point with band energies, 2 runs (16 atoms, 294 k-points, bands at 150 k-points, spin-polarised): 59 to 73 min each on 32 vCPUs (AMD EPYC).", "Together these used 617 vCPU-hours."]}}